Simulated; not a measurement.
{"formula": "Cs4NiAs2", "space_group": "R-3m", "property": "band gap", "method": {"name": "HSE06, without phonons or spin–orbit coupling", "program": "dft", "known_error": "In our tests on 44 magnetic insulators of 3d metals, HSE06 missed the measured gap, mostly an edge of absorption, by 0.7 eV on average, and was usually too wide."}, "notes": ["Whether the gap is direct is judged in the zone of the magnetic cell, which is twice as large as the crystal's primitive cell and folds its bands.", "HSE06 can open a false gap in a magnetic chalcogenide, pnictide or intermetallic compound of V, Cr, Fe, Co or Ni that is really a metal, or make a real gap far too wide: in one of our tests three times the measured one.", "The remaining notes are on the crystal's structure and ground state.", "r²SCAN+rVV10 can choose the wrong magnetic order, or give one to a crystal that really has none."], "structure": {"cell": {"a": 6.091, "c": 27.974}, "sites": [["Cs", "6c", 0, 0, 0.2101], ["Cs", "6c", 0, 0, 0.3678], ["Ni", "3a", 0, 0, 0], ["As", "6c", 0, 0, 0.0793]], "relaxed_in": "r²SCAN+rVV10", "starting_structure": "a guess, made by putting other elements into a known structure and scaling its cell"}, "values": {"band_gap_eV": 1.69, "gap_type": "indirect", "least_direct_gap_eV": 1.8}, "ground_state": {"method": "r²SCAN+rVV10", "program": "dft", "energy_above_hull_meV_per_atom": 20, "band_gap_eV": 0.85, "magnetic_order": "antiferromagnetic"}, "run_times": {"this_property": ["HSE06 single point with band energies (14 atoms, 18 k-points, bands at 7 k-points, spin-polarised): 75 s on 32 vCPUs (Intel Xeon)."]}}